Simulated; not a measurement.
{"material": "Ta₃Sn on N-terminated diamond(110)", "family": "contacts to diamond", "design": {"semiconductor": "diamond", "face": "(110)", "contact": "Ta3Sn", "termination": "N"}, "name": "Ta₃Sn on N-terminated diamond(110)", "semiconductor": "diamond", "semiconductor_face": "(110)", "contact": "Ta3Sn", "contact_structure": "relaxed from COD 4123983", "contact_space_group": "Pm-3n", "spin": "none, so any magnetic order is left out", "terminating_element": "N", "segregated_element": null, "method": "Periodic cells of alternating semiconductor and contact, each with two interfaces and its own orientation of the contact, which takes the strain. The learned potential PET-MAD chose each cell's endings and arrangement. Our DFT code then relaxed all but the semiconductor's middle in r²SCAN (PAW, 480 eV). A barrier joins r²SCAN's Fermi level to the bulk's HSE06 band edges through the electrostatic potential in that middle, with spin–orbit coupling in the valence edge. It and the interface energy are means of the cell's two interfaces. The interface energy is against the bulk semiconductor and the strained contact, whose strain energy is the learned potential's, at the chemical potentials given, which are in the middle of any range that is left free, and against the pure element for any added atoms. That with no reservoir has each cell at the potentials that favour it least, of those that the two crystals allow. A relaxation has settled once its forces are under 0.12 eV/Å and the next step promises under 0.03 eV, or once they are under 0.35 eV/Å and two steps have gained under 0.03 eV.", "check_against_measurements": {"summary": "This method failed its comparison with measurements on such contacts. Against published hole barriers of 38 contacts on bare or terminated diamond, it was 0.62 eV off (root mean square), and 0.31 eV too high on average. The difference between two contacts or terminations was 0.66 eV off, which ties with the 0.67 eV of predicting none. Compounds and interface energies are unchecked. That comparison came before terminated faces were made to keep their order, and a rerun of most of those cases was no better. The calculated gap is 5.30 eV, against a measured 5.47 (as quoted by Baumann and Nemanich, Journal of Applied Physics 83, 2072, 1998). So these values are this method's, and aren't known to be a real contact's.", "properties": {}}, "notes": ["with one cell, the barrier is that of the arrangement found, and another search could give a different one", "every interface is clean and at 0 K; the search lets the outer 3 to 4 Å of each crystal mix, which for a reactive metal can take up most or all of the contact, as that may be only 11 Å thick", "the search is short and can miss the lowest arrangement, and the barriers have no image lowering or band bending", "the k-mesh is shifted to leave out the zone's centre, so states at a band's very edge aren't sampled; a negative barrier means that the Fermi level lies in the band, and its size is rough", "VASP supplied the band edges' small steps from the k-mesh to the true extrema, and the spin–orbit shift", "each face has one terminating atom for each of its outer atoms, and the search favoured arrangements that keep that layer on it under the contact"], "electron_barrier_eV": 2.75, "hole_barrier_eV": 2.54, "hse06_band_gap_eV": 5.3, "interface_energy_J_per_m2": 4.88, "interface_energy_with_no_reservoir_J_per_m2": 4.9, "values_are": "means over the cells", "cells_without_a_result": 0, "barrier_standard_error_eV": 0.23, "barrier_standard_error_is": "from the difference between a cell's two interfaces", "chemical_potentials_against_the_elements_eV": {"C": 0.0, "Ta": -0.08, "Sn": -0.23}, "cells": [{"contact_face": "(110)", "contact_strains_percent": [-4.9, -4.9], "area_angstrom2": 35.9, "formula": "C104N16Sn6Ta19", "electron_barrier_eV": 2.75, "hole_barrier_eV": 2.54, "interface_energy_J_per_m2": 4.88, "rough_electron_barriers_at_the_semiconductors_upper_and_lower_faces_from_the_field_in_its_middle_eV": [2.53, 2.98], "k_mesh": [6, 4, 1], "largest_force_eV_per_angstrom": 0.212, "relaxation_settled": true, "thickest_mixed_layer_angstrom": 0.0, "contact_atoms": 25, "contact_atoms_over_3.6_angstrom_from_the_semiconductors": 18, "structure_from_the_learned_potential": {"lattice_angstrom": [[5.035, 0.0, 0.0], [0.0, 7.121, 0.0], [-1.576, 0.376, 31.659]], "species": ["Ta", "Ta", "Sn", "Sn", "Ta", "Ta", "Ta", "N", "N", "N", "N", "N", "N", "N", "N", "C", "C", "C", "C", "C", "C", "C", "C", "C", "C", "C", "C", "C", "C", "C", "C", "C", "C", "C", "C", "C", "C", "C", "C", "C", "C", "C", "C", "C", "C", "C", "C", "C", "C", "C", "C", "C", "C", "C", "C", "C", "C", "C", "C", "C", "C", "C", "C", "C", "C", "C", "C", "C", "C", "C", "C", "C", "C", "C", "C", "C", "C", "C", "C", "C", "C", "C", "C", "C", "C", "C", "C", "C", "C", "C", "C", "C", "C", "C", "C", "C", "C", "C", "C", "C", "C", "C", "C", "C", "C", "C", "C", "C", "C", "C", "C", "C", "C", "C", "C", "C", "C", "C", "C", "N", "N", "N", "N", "N", "N", "N", "N", "Ta", "Ta", "Ta", "Ta", "Sn", "Sn", "Ta", "Ta", "Ta", "Ta", "Ta", "Ta", "Sn", "Sn", "Ta", "Ta", "Ta", "Ta"], "cartesian_positions_angstrom": [[3.218, 0.165, -12.261], [0.895, 2.091, -12.215], [3.455, 3.074, -11.333], [0.634, 6.458, -11.156], [3.058, 5.491, -9.715], [0.883, 3.748, -9.642], [2.327, 1.181, -9.557], [2.342, 2.815, -8.466], [1.505, 5.113, -8.429], [2.905, 6.896, -8.131], [4.008, 4.555, -8.11], [0.951, 1.031, -8.12], [0.022, 0.066, -8.06], [4.771, 3.43, -8.052], [3.833, 0.777, -8.019], [1.357, 5.451, -7.05], [2.431, 2.556, -7.032], [0.066, 6.285, -6.879], [1.137, 1.761, -6.89], [2.629, 6.239, -6.88], [3.889, 5.333, -6.866], [4.93, 2.659, -6.86], [3.713, 1.714, -6.853], [2.512, 3.558, -5.754], [1.276, 4.438, -5.754], [3.796, 4.437, -5.653], [5.026, 3.558, -5.649], [2.532, 0.003, -5.641], [1.241, 0.886, -5.635], [0.016, -0.003, -5.614], [3.769, 0.876, -5.608], [2.514, 2.674, -4.431], [1.264, 5.326, -4.434], [3.774, 5.331, -4.399], [2.515, 6.219, -4.396], [5.04, 6.216, -4.393], [3.775, 1.785, -4.392], [1.26, 1.786, -4.396], [5.039, 2.674, -4.386], [0.0, 0.0, -3.147], [3.777, 4.451, -3.147], [0.0, 3.561, -3.147], [3.777, 0.89, -3.147], [2.518, 0.0, -3.147], [1.259, 4.451, -3.147], [2.518, 3.561, -3.147], [1.259, 0.89, -3.147], [1.259, 1.78, -1.888], [0.0, 6.231, -1.888], [1.259, 5.341, -1.888], [0.0, 2.67, -1.888], [3.777, 1.78, -1.888], [2.518, 6.231, -1.888], [3.777, 5.341, -1.888], [2.518, 2.67, -1.888], [2.518, 3.561, -0.629], [1.259, 0.89, -0.629], [2.518, 0.0, -0.629], [1.259, 4.451, -0.629], [0.0, 3.561, -0.629], [3.777, 0.89, -0.629], [0.0, 0.0, -0.629], [3.777, 4.451, -0.629], [3.777, 5.341, 0.629], [2.518, 2.67, 0.629], [3.777, 1.78, 0.629], [2.518, 6.231, 0.629], [1.259, 5.341, 0.629], [0.0, 2.67, 0.629], [1.259, 1.78, 0.629], [0.0, 6.231, 0.629], [0.0, 0.0, 1.888], [3.777, 4.451, 1.888], [0.0, 3.561, 1.888], [3.777, 0.89, 1.888], [2.518, 0.0, 1.888], [1.259, 4.451, 1.888], [2.518, 3.561, 1.888], [1.259, 0.89, 1.888], [1.259, 1.78, 3.147], [0.0, 6.231, 3.147], [1.259, 5.341, 3.147], [0.0, 2.67, 3.147], [3.777, 1.78, 3.147], [2.518, 6.231, 3.147], [3.777, 5.341, 3.147], [2.518, 2.67, 3.147], [1.256, 4.451, 4.396], [3.782, 4.448, 4.399], [0.003, 3.555, 4.404], [1.263, 0.894, 4.411], [2.519, 3.563, 4.402], [3.771, 0.887, 4.41], [2.514, -0.004, 4.407], [0.002, 7.13, 4.401], [1.253, 5.341, 5.649], [3.774, 5.34, 5.652], [-0.003, 2.664, 5.665], [3.769, 1.784, 5.67], [2.514, 2.668, 5.662], [2.513, 6.226, 5.665], [-0.006, 6.236, 5.652], [1.259, 1.787, 5.672], [1.285, 4.443, 6.896], [3.8, 4.44, 6.899], [5.013, 3.561, 6.913], [2.493, 3.559, 6.918], [0.019, 0.014, 6.917], [2.535, 0.019, 6.927], [3.745, 0.887, 6.937], [1.226, 0.895, 6.941], [1.412, 5.35, 8.102], [3.948, 5.334, 8.113], [0.162, 6.241, 8.123], [2.68, 6.236, 8.157], [4.877, 2.67, 8.162], [3.594, 1.774, 8.197], [2.368, 2.691, 8.201], [1.078, 1.782, 8.21], [1.567, 4.619, 9.345], [4.168, 4.625, 9.36], [0.35, 6.867, 9.423], [4.638, 3.346, 9.423], [2.139, 3.432, 9.433], [2.931, 6.873, 9.492], [0.76, 1.063, 9.503], [3.395, 1.07, 9.53], [0.413, 5.361, 10.92], [2.925, 5.11, 10.928], [4.455, 2.181, 11.088], [1.948, 0.728, 11.165], [1.683, 3.248, 12.626], [4.221, 6.984, 12.768], [4.2, 4.168, 13.522], [1.695, 6.064, 13.589], [2.971, 1.563, 14.624], [0.458, 1.577, 14.637], [4.207, 6.004, 15.486], [1.716, 4.195, 15.466], [4.242, 3.325, 16.519], [1.686, 6.9, 16.48], [1.725, 2.456, 17.542], [4.212, 0.631, 17.584], [2.972, 5.139, 18.311], [0.442, 5.125, 18.434]]}, "structure_relaxed_in_r2scan": {"lattice_angstrom": [[5.035, 0.0, 0.0], [0.0, 7.121, 0.0], [-1.676, 0.591, 31.689]], "species": ["Ta", "Ta", "Sn", "Sn", "Ta", "Ta", "Ta", "N", "N", "N", "N", "N", "N", "N", "N", "C", "C", "C", "C", "C", "C", "C", "C", "C", "C", "C", "C", "C", "C", "C", "C", "C", "C", "C", "C", "C", "C", "C", "C", "C", "C", "C", "C", "C", "C", "C", "C", "C", "C", "C", "C", "C", "C", "C", "C", "C", "C", "C", "C", "C", "C", "C", "C", "C", "C", "C", "C", "C", "C", "C", "C", "C", "C", "C", "C", "C", "C", "C", "C", "C", "C", "C", "C", "C", "C", "C", "C", "C", "C", "C", "C", "C", "C", "C", "C", "C", "C", "C", "C", "C", "C", "C", "C", "C", "C", "C", "C", "C", "C", "C", "C", "C", "C", "C", "C", "C", "C", "C", "C", "N", "N", "N", "N", "N", "N", "N", "N", "Ta", "Ta", "Ta", "Ta", "Sn", "Sn", "Ta", "Ta", "Ta", "Ta", "Ta", "Ta", "Sn", "Sn", "Ta", "Ta", "Ta", "Ta"], "cartesian_positions_angstrom": [[3.317, 0.188, -12.216], [1.045, 2.15, -12.173], [3.592, 3.042, -11.298], [0.724, 6.517, -11.155], [3.117, 5.517, -9.764], [0.954, 3.773, -9.719], [2.322, 1.177, -9.586], [2.329, 2.802, -8.481], [1.512, 5.116, -8.45], [2.904, 6.884, -8.156], [4.022, 4.596, -8.097], [0.958, 1.02, -8.101], [0.024, 0.063, -8.048], [4.749, 3.463, -8.091], [3.843, 0.774, -8.04], [1.358, 5.447, -7.052], [2.434, 2.547, -7.049], [0.07, 6.291, -6.868], [1.134, 1.771, -6.896], [2.626, 6.243, -6.884], [3.886, 5.343, -6.857], [4.925, 2.684, -6.886], [3.718, 1.711, -6.866], [2.51, 3.559, -5.753], [1.275, 4.442, -5.753], [3.794, 4.445, -5.656], [5.022, 3.566, -5.66], [2.531, 0.012, -5.644], [1.239, 0.894, -5.638], [0.014, 0.001, -5.61], [3.771, 0.884, -5.612], [2.515, 2.675, -4.43], [1.264, 5.332, -4.433], [3.77, 5.332, -4.396], [2.514, 6.225, -4.404], [5.037, 6.218, -4.392], [3.776, 1.792, -4.393], [1.261, 1.789, -4.4], [5.04, 2.679, -4.4], [0.0, 0.0, -3.147], [3.777, 4.451, -3.147], [0.0, 3.561, -3.147], [3.777, 0.89, -3.147], [2.518, 0.0, -3.147], [1.259, 4.451, -3.147], [2.518, 3.561, -3.147], [1.259, 0.89, -3.147], [1.259, 1.78, -1.888], [0.0, 6.231, -1.888], [1.259, 5.341, -1.888], [0.0, 2.67, -1.888], [3.777, 1.78, -1.888], [2.518, 6.231, -1.888], [3.777, 5.341, -1.888], [2.518, 2.67, -1.888], [2.518, 3.561, -0.629], [1.259, 0.89, -0.629], [2.518, 0.0, -0.629], [1.259, 4.451, -0.629], [0.0, 3.561, -0.629], [3.777, 0.89, -0.629], [0.0, 0.0, -0.629], [3.777, 4.451, -0.629], [3.777, 5.341, 0.629], [2.518, 2.67, 0.629], [3.777, 1.78, 0.629], [2.518, 6.231, 0.629], [1.259, 5.341, 0.629], [0.0, 2.67, 0.629], [1.259, 1.78, 0.629], [0.0, 6.231, 0.629], [0.0, 0.0, 1.888], [3.777, 4.451, 1.888], [0.0, 3.561, 1.888], [3.777, 0.89, 1.888], [2.518, 0.0, 1.888], [1.259, 4.451, 1.888], [2.518, 3.561, 1.888], [1.259, 0.89, 1.888], [1.259, 1.78, 3.147], [0.0, 6.231, 3.147], [1.259, 5.341, 3.147], [0.0, 2.67, 3.147], [3.777, 1.78, 3.147], [2.518, 6.231, 3.147], [3.777, 5.341, 3.147], [2.518, 2.67, 3.147], [1.258, 4.453, 4.405], [3.774, 4.454, 4.407], [-0.002, 3.564, 4.406], [1.258, 0.893, 4.405], [2.517, 3.561, 4.406], [3.777, 0.893, 4.412], [2.518, 0.004, 4.409], [-0.001, 7.122, 4.403], [1.265, 5.341, 5.661], [3.776, 5.343, 5.664], [0.005, 2.674, 5.669], [3.781, 1.787, 5.677], [2.522, 2.668, 5.665], [2.519, 6.235, 5.667], [0.003, 6.231, 5.654], [1.262, 1.785, 5.664], [1.298, 4.442, 6.91], [3.797, 4.442, 6.916], [5.015, 3.564, 6.929], [2.494, 3.546, 6.924], [0.025, 0.002, 6.905], [2.537, 0.015, 6.931], [3.75, 0.886, 6.941], [1.229, 0.891, 6.914], [1.453, 5.327, 8.136], [3.954, 5.351, 8.128], [0.173, 6.216, 8.106], [2.692, 6.253, 8.169], [4.859, 2.676, 8.183], [3.597, 1.775, 8.212], [2.347, 2.665, 8.188], [1.077, 1.752, 8.18], [1.669, 4.597, 9.401], [4.196, 4.68, 9.396], [0.372, 6.867, 9.365], [4.577, 3.381, 9.42], [2.101, 3.335, 9.445], [2.987, 6.93, 9.505], [0.875, 0.972, 9.411], [3.453, 1.135, 9.538], [0.509, 5.457, 10.971], [3.016, 5.445, 11.027], [4.286, 2.551, 11.273], [1.919, 0.991, 11.183], [1.768, 3.456, 12.676], [4.336, 7.278, 12.734], [4.293, 4.45, 13.581], [1.804, 6.309, 13.641], [3.039, 1.797, 14.693], [0.529, 1.809, 14.726], [4.257, 6.279, 15.513], [1.779, 4.434, 15.49], [4.312, 3.599, 16.582], [1.738, 7.115, 16.571], [1.8, 2.688, 17.596], [4.267, 0.9, 17.649], [3.005, 5.362, 18.404], [0.49, 5.361, 18.646]]}}], "run_times": ["structure search with the learned potential PET-MAD, 3 runs (145 to 246 atoms): 1,541 to 2,148 s each on 16 vCPUs (AMD EPYC).", "r²SCAN relaxation in our DFT code (145 atoms): 358 s on 16 vCPUs (AMD EPYC).", "r²SCAN single point in our DFT code (145 atoms): 295 s on 16 vCPUs (AMD EPYC)."]}